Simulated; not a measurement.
{"fragment": "Al(C2H5)3", "formula": "AlC6H15", "covered_by": "Me-amd*, 4 in the cell, or 2.2 a nm²", "abbreviations": {"Me-amd": "N,N'-dimethylacetamidinate, C4H9N2"}, "face": "θ-CuAl₂(001)", "about": "Part of a network of reactions for the thermal atomic layer deposition of CuAl2 on itself. The slab was cut from the crystal at rev-vdW-DF2's lattice (a = 6.044, c = 4.870 Å), and is 7.1 Å thick, with its lowest 55% of atoms held and Al outermost. In rev-vdW-DF2 it had the lowest surface energy of 29 endings of 9 low-index faces that aren't polar, each in its smallest cell, at chemical potentials midway between those of the film's equilibria with its two neighbouring solids. In rev-vdW-DF2's tests of this slab with Cl, CO and an adatom, a finer k-mesh than the energies' moved an energy of adsorption by up to 0.07 eV (5.8%), a wider cell (where the site was the same) by 0.02 eV (1.8%), and more held layers by 0.10 eV (8.0%), where the percentages are of those energies' mean size. The film is taken to be this form of the crystal, though it may grow in another, or be amorphous.", "method": "Plane-wave PAW DFT in our DFT code. rev-vdW-DF2 made the structures and vibrations, from starts that learned potentials proposed, and r²SCAN+rVV10, optB88-vdW and RPBE are single points on those structures. optB88-vdW is close kin to rev-vdW-DF2, so their agreement shows little. RPBE has no dispersion, so it binds large fragments too weakly, to the slab and to each other. A star marks what is adsorbed. Energies are electronic, with no zero-point energy unless they say so. PET-MAD ran with D3 dispersion. The slab is Al80Cu30, with its lowest 60 atoms held, in a cell of 1.83 nm² by 30 Å, with a dipole correction. Its k-mesh is 2×2 shifted for structures and 3×3 for energies, which are extrapolated from a Gaussian smearing of 0.2 eV. Each energy had a search for lower electronic states. rev-vdW-DF2's also tested for a magnet, and the other methods have spin only where it found one. In a bond or a structure the slab's atoms are marked (s) and the layer's (l), and z is from the slab's highest atom under the layer alone. Atoms count as bonded within 1.22 times the sum of their covalent radii plus 0.1 Å, and hollows of different stacking aren't told apart. Wavenumbers are with the slab held still, so by the reduced mass the stretch of a bond to one of its atoms is too low, by up to about half where that atom is much the lighter. The layer is held still too, so the stretch of a heavy atom's bond to one of its light atoms can be several times too low. The layer's copies are spectators, and whatever the equation names is added to them. Every structure has that same count, which stay whole on the slab but are arranged anew, and its energy is taken against the layer alone, as its own search arranged it, which needn't be the lowest way. What is added can squeeze the spectators into the rest of a small cell, which can cost more than on a wide face at this coverage. Only a metal atom that is added, bare or in a complex, may bond to spectators, and not if one of its ligands is their like. Any other bond to one counts as another species, and so as another step. Whether such a layer would form, or last at a process's temperature, isn't tested here.", "the_layer_alone_in_rev-vdW-DF2": {"copies_by_their_bonds": {"N to 1 Al (×2)": 4}}, "known_errors": ["Against 9 binding energies of H, O and small molecules on Ru, Rh and Ir, derived from measurements, the mean absolute error was 0.33 eV (29% of the mean size) in rev-vdW-DF2, 0.49 (43%) in r²SCAN+rVV10, 0.33 (29%) in optB88-vdW and 0.29 (25%) in RPBE. In rev-vdW-DF2, all of them were too strong. RPBE's error is mostly that of NH₃ and two alkanes, which it binds too weakly or not at all. In rev-vdW-DF2, 7 differences between them of over 0.2 eV (0.61 on average) were 25% off, and 100% had the right sign. So rev-vdW-DF2 missed our pass mark (0.2 eV and 25%, with differences under 50% off and 85% right in sign). Trends between faces are barely tested. No measured case had a halogen, a precursor or a large ligand, or was on Mo or a compound.", "In all 26 whole reactions that were checked against tabulated enthalpies (of metal halides, carbonyls and RuO₄), all four methods put the way from the gaseous precursor to the film too far uphill, by a mean 1.6 to 1.9 eV a molecule (47% to 57% of the mean size). Their spread doesn't show this error, and how it's shared among the steps is unknown.", "That check is of clean faces. Among spectators only two values were checked, water's binding among O on Ru and CO's barrier to burning among O on Rh (with 0.44 of a layer, against the measured 0.5), and the mean absolute error was 0.18 eV (20% of the mean size) in rev-vdW-DF2, 0.33 (37%) in r²SCAN+rVV10, 0.18 (21%) in optB88-vdW and 0.27 (30%) in RPBE. These are too few for a pass.", "A lower arrangement may exist. A fragment that is no step's reactant has seldom had such a start.", "Of 161 random states and tops on covered faces, a search twice as long from another seed found one lower by over 0.1 eV for 29 (18%), by 1.12 eV at most, and only a higher one for 25. It found one for 1 of the 2 that had none.", "In 14 random cases with no spin in the narrower cells, VASP's r²SCAN+rVV10 gave the saddles' heights over their two ends within 0.008 eV of this program's on average (1.0% of their mean size), and 0.04 eV at worst."], "search": "The learned potential PET-MAD relaxed 56 starts, and then 48 changes to the lowest. The starts brought the free molecule down onto the layer or into a hole in it, or took its poses from the clean face, so a lower form may lie behind a barrier. Some were set aside, as it broke up (3 starts). Another learned potential relaxed the lowest again. DFT relaxed 5 of the proposed structures.", "reaction": "Al(C2H5)3(g) → Al(C2H5)3*", "its_energy_eV": {"covered": {"rev-vdW-DF2": -1.22, "r²SCAN+rVV10": -1.27, "optB88-vdW": -1.53, "RPBE": 1.18, "range": "2.71 eV, 208% of their mean size (0.31 eV without RPBE)", "signs": "differ, but only by RPBE's"}, "clean": {"rev-vdW-DF2": -1.23, "r²SCAN+rVV10": -1.34, "optB88-vdW": -1.29, "RPBE": -0.02}}, "rise_from_the_clean_face_eV": {"rev-vdW-DF2": 0.01, "r²SCAN+rVV10": 0.07, "optB88-vdW": -0.24, "RPBE": 1.2, "range": "1.44 eV, 379% of their mean size (0.31 eV without RPBE)", "signs": "differ"}, "entrance": "PET-MAD pressed the molecule through the layer onto the slab and lifted it off in several ways, and DFT relaxed only the highest point of the lowest one or two, with the height of its centre held and springs that keep its bonds from stretching far, which can raise it. A point whose layer then moved by over 0.8 Å is passed over, so the easiest way in may be lower. It lay 6.2 Å from the slab, and at -0.14 eV against the free molecule in rev-vdW-DF2. So no clear barrier over the gas was seen, but the potential may hide one further in. The layer moved by up to 0.7 Å in that relaxation, so a point further in may lie higher.", "in_rev-vdW-DF2": {"bonded": "Al to 1 Al", "bonded_on_the_clean_face": "Al to 2 Al; C to 1 Al", "bonds_to_the_slab_Å": {"Al1–Al(s)": [2.83]}, "own_bonds_Å": {"Al1–C2": 2.01, "C2–C5": 1.53, "Al1–C9": 2.01, "C9–C12": 1.53, "Al1–C16": 2.01, "C16–C19": 1.54}, "bader_charge_e": -0.28, "bader_charges_e": {"Al1": 2.08, "C2": -0.61, "C5": 0.02, "C9": -0.6, "C12": 0.03, "C16": -0.6, "C19": 0.02}, "work_function_eV": {"the_layer_alone": 2.29, "with_it": 2.74}, "wavenumbers_cm-1": "42 57 72 75 77 83 92 98 110 117 137 162 197 208 218 237 272 335 468 530 547 568 616 633 877 886 897 903 928 936 958 1006 1012 1134 1150 1155 1200 1210 1214 1347 1347 1354 1375 1387 1391 1426 1435 1435 1440 1446 1450 2852 2856 2865 2870 2885 2905 2906 2908 2915 2918 2923 2946 2950 2960 2963", "to_the_nearest_spectators_Å": ["H21–H(l) 2.04", "H3–H(l) 2.24", "C5–H(l) 2.51"], "structure_Å": "Al1 0.00 0.00 2.47; C2 0.11 1.91 3.08; H3 -0.39 1.96 4.07; H4 -0.53 2.50 2.39; C5 1.49 2.55 3.18; H6 1.46 3.63 3.40; H7 2.05 2.43 2.24; H8 2.09 2.07 3.97; C9 1.29 -1.33 3.25; H10 1.02 -2.32 2.84; H11 1.01 -1.37 4.33; C12 2.80 -1.10 3.13; H13 3.40 -1.87 3.66; H14 3.10 -0.12 3.54; H15 3.12 -1.11 2.07; C16 -1.88 -0.65 2.79; H17 -2.04 -1.65 2.34; H18 -2.62 0.01 2.30; C19 -2.11 -0.71 4.30; H20 -1.42 -1.42 4.79; H21 -3.13 -1.02 4.59; H22 -1.94 0.27 4.79; Al(s) 0.71 -0.01 -0.27; H(l) -5.17 -1.08 4.48; H(l) -2.50 2.66 4.28; H(l) 3.87 3.30 2.99"}, "notes": ["Some of the clean face's values are from a cell of another width."], "notes_on_the_results": {"doubts": ["Al(C2H5)3*, with the layer, moves an atom of the slab by about 0.79 Å, so it doesn't simply lie on the face as that was cut."]}, "run_times": ["a search for a fragment's layers with the learned potential PET-MAD (230 atoms): 6,052 s on 16 vCPUs (AMD EPYC).", "anneals by molecular dynamics, and relaxations with a learned potential, and not DFT (170 atoms): 183 s on one shared H100.", "relaxations with a learned potential, and not DFT, 2 runs (170 to 192 atoms): 2 to 3 s each on one shared H100.", "rev-vdW-DF2 relaxation of a slab in our DFT code, 10 runs (170 to 192 atoms): 189 to 2,844 s each on 16 vCPUs (AMD EPYC, Intel Xeon).", "rev-vdW-DF2 single point on a slab in our DFT code, with a search for lower electronic states, 5 runs (170 to 192 atoms): 49 to 504 s each on 16 vCPUs (AMD EPYC, Intel Xeon).", "a search for a fragment's poses with the learned potential PET-MAD (132 atoms): 2,181 s on 16 vCPUs (AMD EPYC).", "a search for a fragment's poses among spectators with the learned potential PET-MAD (192 atoms): 2,914 s on 16 vCPUs (AMD EPYC).", "r²SCAN+rVV10 single point on a slab in our DFT code, with a search for lower electronic states, 4 runs (170 to 192 atoms): 331 to 672 s each on 16 vCPUs (AMD EPYC, Intel Xeon).", "optB88-vdW single point on a slab in our DFT code, with a search for lower electronic states, 4 runs (170 to 192 atoms): 98 to 231 s each on 16 vCPUs (AMD EPYC, Intel Xeon).", "RPBE single point on a slab in our DFT code, with a search for lower electronic states, 4 runs (170 to 192 atoms): 73 to 293 s each on 16 vCPUs (AMD EPYC, Intel Xeon).", "a run of our DFT code that needed more memory, 3 runs (170 to 192 atoms): 328 to 468 s each on 16 vCPUs (AMD EPYC, Intel Xeon).", "rev-vdW-DF2 single point on a slab in our DFT code, with a search for lower electronic states, 3 runs (170 to 192 atoms): 158 to 237 s each on 32 vCPUs (AMD EPYC).", "rev-vdW-DF2 force constants of an adsorbate by finite differences in our DFT code, 4 runs (192 atoms): 886 to 2,257 s each on 16 vCPUs (AMD EPYC, Intel Xeon).", "rev-vdW-DF2 relaxation with a molecule's height held in our DFT code, with the learned potential PET-MAD choosing the steps, 2 runs (192 atoms): 573 to 646 s each on 16 vCPUs (AMD EPYC, Intel Xeon)."]}